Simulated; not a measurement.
{"formula": "CdAsBr", "space_group": "P2_1/m", "property": "band gap", "method": {"name": "HSE06, without phonons or spin–orbit coupling, but for the values that name the coupling", "program": "dft", "known_error": "In our tests on 27 semiconductors to which it gave under 1 eV, HSE06 missed the measured gap by 0.2 eV on average."}, "notes": ["Coordinates of k are in the reciprocal axes of the conventional cell."], "caution": "The crystal's structure or ground state is in some doubt; see the notes after the results.", "values": {"band_gap_eV": 0.87, "gap_type": "indirect", "valence_top_at": "Γ", "conduction_bottom_at": "zone-boundary point k = (0, 0, 0.5)", "least_direct_gap_eV": 0.93, "least_direct_gap_at": "zone-boundary point k = (0, 0, 0.5)", "band_gap_with_spin_orbit_eV": 0.87}, "structure": {"cell": {"a": 4.526, "b": 3.807, "c": 10.058, "beta": 96.88}, "sites": [["Cd", "2e", -0.0078, 0.25, 0.2178], ["As", "2e", 0.4745, 0.25, 0.0772], ["Br", "2e", 0.7682, 0.25, 0.6229]], "relaxed_in": "r²SCAN+rVV10", "starting_structure": "a calculated one from the Alexandria database"}, "ground_state": {"method": "r²SCAN+rVV10", "program": "dft", "energy_above_hull_meV_per_atom": 85, "band_gap_eV": 0.43, "magnetic_order": "none"}, "notes_on_the_results": {"notes": ["Spin–orbit coupling doesn't change the gap in r²SCAN on this structure, and so is taken not to change HSE06's.", "The remaining notes are on the crystal's structure and ground state.", "The crystal's relaxation moved far from the starting structure."]}, "run_times": {"this_property": ["HSE06 single point with band energies (6 atoms, 96 k-points, bands at 2 k-points): 16 s on 16 vCPUs (AMD EPYC).", "r²SCAN single point, 2 runs (6 atoms): 11 s (210 k-points) and 13 s (50 k-points) on 4 vCPUs (Intel Xeon).", "r²SCAN single point with band energies (6 atoms, 144 k-points, bands at 219 k-points): 4 s on 16 vCPUs (AMD EPYC).", "r²SCAN single point with band energies (6 atoms, 144 k-points, bands at 10 k-points): 9 s on 4 vCPUs (Intel Xeon).", "r²SCAN+SOC single point with band energies (6 atoms, 100 k-points, with a search for the band edges over many further k-points): 5 s on 16 vCPUs (AMD EPYC).", "Together these used 8.9 vCPU-minutes.", "Of these, the runs added for a study of the band edges with spin–orbit coupling (methods run: r²SCAN, r²SCAN+SOC) used 4.6 vCPU-minutes.", "A calculation may also rest on runs that weren't added for it."]}}